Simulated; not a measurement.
{"fragment": "cyclo[C(CH3)CH2CH2CHCH]", "formula": "C6H9", "face": "Ir(111)", "about": "Part of a network of reactions for the thermal atomic layer deposition of Ir on itself. The slab was cut from the crystal at rev-vdW-DF2's lattice (a = 3.859 Å), and is 11.1 Å thick, with its lowest 67% of atoms held. In rev-vdW-DF2's tests of this slab with Cl, CO and an adatom, a finer k-mesh than the energies' moved an energy of adsorption by up to 0.02 eV (1.0%), a wider cell (where the site was the same) by 0.05 eV (2.3%), and more held layers by 0.06 eV (2.9%), where the percentages are of those energies' mean size.", "method": "Plane-wave PAW DFT. rev-vdW-DF2 made the structures and vibrations, from starts that learned potentials proposed, and r²SCAN+rVV10, optB88-vdW and RPBE are single points on those structures. optB88-vdW is close kin to rev-vdW-DF2, so their agreement shows little, and RPBE has no dispersion, so it binds large fragments too weakly. A star marks what is adsorbed. Each fragment is alone in its cell on a clean face, where a film that grows is crowded and rough. Energies are electronic, with no zero-point energy unless they say so. The slab is Ir96, with its lowest 64 atoms held, in a cell of 1.03 nm² by 27.5 Å, with a dipole correction. Its k-mesh is 2×2 shifted for structures and 3×3 shifted for energies, which are extrapolated from a Gaussian smearing of 0.2 eV. Each energy had a search for lower electronic states. rev-vdW-DF2's also tested for a magnet, and the other methods have spin only where it found one. Free molecules and solids were relaxed in rev-vdW-DF2 too, in cells and meshes of their own, and each method has one cutoff for them and the slab. Atoms count as bonded within 1.22 times the sum of their covalent radii plus 0.1 Å, and hollows of different stacking aren't told apart. Wavenumbers are with the slab held still, so by the reduced mass the stretch of a bond to one of its atoms is too low, by up to about half where that atom is much the lighter.", "search": "The learned potential PET-MAD relaxed 64 starts, which were made by docking it at random sites. It then tried 32 changes to the lowest. Another learned potential relaxed 96 more starts. DFT relaxed 3 of the proposed structures.", "known_errors": ["Against 9 binding energies of H, O and small molecules on Ru, Rh and Ir, derived from measurements, the mean absolute error was 0.33 eV (29% of the mean size) in rev-vdW-DF2, 0.49 (43%) in r²SCAN+rVV10, 0.33 (29%) in optB88-vdW and 0.29 (25%) in RPBE. In rev-vdW-DF2, all of them were too strong. RPBE's error is mostly that of NH₃ and two alkanes, which it binds too weakly or not at all. In rev-vdW-DF2, 7 differences between them of over 0.2 eV (0.61 on average) were 25% off, and 100% had the right sign. So rev-vdW-DF2 missed our pass mark (0.2 eV and 25%, with differences under 50% off and 85% right in sign). Trends between faces are barely tested. No measured case had a halogen, a precursor or a large ligand, or was on Mo or a compound.", "A random 75 early fragments were searched again, about three times as hard and from another seed. In rev-vdW-DF2 that found a state over 0.1 eV lower (3% of a mean formation energy) in 6 of them, by at most 0.8 eV. The larger ones among them had had about 50 to 65 starts on PET-MAD, where later ones have 112."], "first_starts_that_became_something_else_on_PET-MAD": {"cyclo[C(CH3)CCHCH2CH2]* + H*": 4}, "formation_energy_eV": {"reaction": "6 CH4(g) → cyclo[C(CH3)CH2CH2CHCH]* + 7.5 H2(g)", "rev-vdW-DF2": 4.01, "r²SCAN+rVV10": 4.39, "optB88-vdW": 4.07, "RPBE": 6.33, "range": "2.32 eV, 49% of their mean size (0.38 eV without RPBE)", "signs": "agree"}, "in_rev-vdW-DF2": {"bonded": "C to 1 Ir (×3)", "bonds_to_the_slab_Å": {"C5–Ir(s)": [2.19], "C6–Ir(s)": [2.28], "C8–Ir(s)": [2.13]}, "own_bonds_Å": {"C1–C5": 1.51, "C5–C6": 1.45, "C6–C8": 1.49, "C8–C10": 1.53, "C5–C13": 1.54, "C10–C13": 1.54}, "bader_charge_e": -0.02, "bader_charges_e": {"C1": 0.03, "C5": -0.06, "C6": -0.13, "C8": -0.08, "C10": 0.04, "C13": 0.01}, "work_function_eV": {"clean": 5.75, "with_it": 4.62}, "d_band_centre_of_the_bonded_atoms_when_clean_eV": -2.13, "largest_move_of_a_slab_atom_Å": 0.23, "wavenumbers_cm-1": "59 97 105 210 215 242 250 321 366 437 527 607 658 765 817 846 894 916 920 968 986 1007 1043 1081 1113 1168 1194 1201 1239 1286 1336 1352 1394 1418 1421 1430 2550 2903 2906 2961 2972 2976 2977 2999 3006", "poses_and_their_eV_above_it_on_the_structures_mesh": [["C to 1 Ir (×3)", 0.0], ["C to 1 Ir (×3)", 0.03]], "structure_Å": "C1 0.00 0.00 3.13; H2 -0.72 0.81 2.95; H3 -0.47 -0.95 2.82; H4 0.20 -0.04 4.21; C5 1.30 0.24 2.39; C6 2.23 -0.83 2.12; H7 1.97 -1.87 2.36; C8 3.63 -0.34 2.19; H9 4.36 -1.08 2.54; C10 3.56 0.93 3.04; H11 4.34 1.67 2.80; H12 3.69 0.64 4.09; C13 2.13 1.46 2.83; H14 2.11 2.29 2.06; H15 1.70 1.93 3.72; Ir(s) 1.21 -0.07 0.23; Ir(s) 3.98 -0.08 0.10"}, "run_times": ["a search for a fragment's poses with the learned potential PET-MAD (111 atoms): 272 s on 16 vCPUs (AMD EPYC).", "relaxations with a learned potential, and not DFT (111 atoms): 16 s on one shared H100.", "rev-vdW-DF2 relaxation of a slab, 4 runs (96 to 111 atoms): 58 to 258 s each on 16 vCPUs (AMD EPYC).", "rev-vdW-DF2 single point on a slab, with a search for lower electronic states, 3 runs (96 to 111 atoms): 30 to 457 s each on 16 vCPUs (AMD EPYC).", "r²SCAN+rVV10 single point on a slab, with a search for lower electronic states, 2 runs (96 to 111 atoms): 206 to 246 s each on 16 vCPUs (AMD EPYC).", "optB88-vdW single point on a slab, with a search for lower electronic states, 2 runs (96 to 111 atoms): 52 to 90 s each on 16 vCPUs (AMD EPYC).", "RPBE single point on a slab, with a search for lower electronic states, 2 runs (96 to 111 atoms): 39 to 56 s each on 16 vCPUs (AMD EPYC).", "rev-vdW-DF2 force constants of an adsorbate by finite differences in the DFT code, 3 runs (111 atoms): 559 to 995 s each on 16 vCPUs (AMD EPYC, Intel Xeon)."]}